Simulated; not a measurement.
{"formula": "MgHg2CdS4", "space_group": "I-42m", "property": "orbital make-up of the electronic states", "method": {"name": "r²SCAN+rVV10, with Löwdin's projections of the states", "program": "our DFT code", "known_error": "In our tests on 61 crystals, our DFT code and VASP agreed within 0.05 eV on a centre and 1 point on a share nine times in ten, but another choice of orbitals often changes a share by 10 to 60% of itself, and typically moves a centre by 0.1 eV, or by 0.3 for an early metal's d and 0.7 for a metal's p."}, "notes": ["Our DFT code projects the states on free atoms' orbitals, made orthogonal by Löwdin's method, and our own script averages over energy, so counts and shares are approximate.", "A shell's centre is the mean energy of the middle 80% of its filled states, over all its element's atoms, and its marks are the means around their 10% and 90% points. Its count includes its share of the bonds, so a formally empty shell has one too.", "In our tests against measurement (in arXiv:1505.05245 and arXiv:2007.11150), r²SCAN put the d states of Zn and Cd 1.6 to 3.2 eV too high.", "Energies are from the valence-band top, and states are counted down to −17 eV. A shell may have gaps between its marks, so its centre is a mean and needn't be a level. Weight in a distant band can pull a mark far out, and the centre too.", "The shares of the highest filled and the lowest empty state are means over any states that are degenerate with them. Those within 0.3 eV can differ, since a flatter band nearby can outweigh that state.", "These states are calculated without spin–orbit coupling, which would split Hg 5d.", "The remaining notes are on the crystal's structure and ground state.", "Without spin–orbit coupling, a narrow gap in r²SCAN+rVV10 of a compound of Sb, Te, Hg or Tl can be too wide as well as too narrow."], "caution": "Some of these results are doubtful; see the notes after them.", "values": {"filled_shells": {"Hg 5d": {"electrons_per_atom": 10.0, "centre_eV": -6.09, "lower_mark_eV": -6.5, "upper_mark_eV": -4.4}, "Cd 4d": {"electrons_per_atom": 10.0, "centre_eV": -7.69, "lower_mark_eV": -7.8, "upper_mark_eV": -7.2}, "S 3p": {"electrons_per_atom": 5.2, "centre_eV": -2.18, "lower_mark_eV": -5.3, "upper_mark_eV": -0.6}}, "shares_within_0.3_eV_of_the_valence_band_top_percent": {"S 3p": 86, "Hg 5d": 9, "Cd 4d": 2, "the rest": 3}, "shares_within_0.3_eV_of_the_conduction_band_bottom_percent": {"S 3p": 17, "Hg 5d": 1, "the rest": 82}, "shares_of_the_highest_filled_state_percent": {"S 3p": 87, "Hg 5d": 10, "Cd 4d": 1, "the rest": 1}, "shares_of_the_lowest_empty_state_percent": {"S 3p": 8, "the rest": 92}}, "structure": {"cell": {"a": 5.838, "c": 11.557}, "sites": [["Mg", "2a", 0, 0, 0], ["Hg", "4d", 0, 0.5, 0.25], ["Cd", "2b", 0, 0, 0.5], ["S", "8i", 0.2431, 0.2431, 0.12]], "relaxed_in": "r²SCAN+rVV10", "starting_structure": "a calculated one from the Alexandria database"}, "ground_state": {"method": "r²SCAN+rVV10", "program": "our DFT code", "energy_above_hull_meV_per_atom": 42, "magnetic_order": "none"}, "notes_on_the_results": {"notes": ["The rest of the states lies in shells that aren't named, such as most elements' outer s, or in no orbital, as between the atoms. At the conduction-band bottom it is so large that the named shells are a poor description. Most metals' empty p shells aren't projected on, so their neighbours' counts and shares take in part of that weight."]}, "run_times": {"this_property": ["Our DFT code, r²SCAN+rVV10 single point with density of states (8 atoms, 5×5×5 k-mesh, 11×11×11 k-mesh for the density of states): 13 s on 16 vCPUs (AMD EPYC)."]}}